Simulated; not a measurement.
{"formula": "K2PdO3", "space_group": "P6_3/mcm", "property": "orbital make-up of the electronic states", "method": {"name": "r²SCAN, with Löwdin's projections of the states", "program": "our DFT code", "known_error": "In our tests on 61 crystals, our DFT code and VASP agreed within 0.05 eV on a centre and 1 point on a share nine times in ten, but another choice of orbitals often changes a share by 10 to 60% of itself, and typically moves a centre by 0.1 eV, or by 0.3 for an early metal's d and 0.7 for a metal's p."}, "notes": ["Our DFT code projects the states on free atoms' orbitals, made orthogonal by Löwdin's method, and our own script averages over energy, so counts and shares are approximate.", "A shell's centre is the mean energy of the middle 80% of its filled states, over all its element's atoms, and its marks are the means around their 10% and 90% points. Its count includes its share of the bonds, so a formally empty shell has one too.", "What a shell has below the lowest energy that is counted, as in the 2s bands of N, O and F, is left out, so its count can be short.", "Energies are from the valence-band top, and states are counted down to −12 eV, or −17 for K 3p. A shell may have gaps between its marks, so its centre is a mean and needn't be a level. Weight in a distant band can pull a mark far out, and the centre too.", "The shares of the highest filled and the lowest empty state are means over any states that are degenerate with them. Those within 0.3 eV can differ, since a flatter band nearby can outweigh that state.", "The rest of the states lies in shells that aren't named, such as most elements' outer s, or in no orbital, as between the atoms. Most metals' empty p shells aren't projected on, so their neighbours' counts and shares take in part of that weight.", "The remaining notes are on the crystal's structure and ground state.", "In our tests on compounds of Rh, Ir, Pd, Pt or Au with oxygen or a halogen, the gap in r²SCAN was typically 30 to 50% narrower than HSE06's, which may itself be too wide."], "structure": {"cell": {"a": 5.974, "c": 5.663}, "sites": [["K", "4d", "1/3", "2/3", 0], ["Pd", "2b", 0, 0, 0], ["O", "6g", 0.2474, 0, 0.25]], "relaxed_in": "r²SCAN", "starting_structure": "a calculated one from the Alexandria database"}, "values": {"filled_shells": {"K 3p": {"electrons_per_atom": 5.9, "centre_eV": -12.88, "lower_mark_eV": -13.6, "upper_mark_eV": -12.3}, "Pd 4d": {"electrons_per_atom": 7.9, "centre_eV": -3.59, "lower_mark_eV": -5.4, "upper_mark_eV": -0.8}, "O 2p": {"electrons_per_atom": 5.0, "centre_eV": -2.37, "lower_mark_eV": -5.1, "upper_mark_eV": -0.6}}, "shares_within_0.3_eV_of_the_valence_band_top_percent": {"O 2p": 64, "Pd 4d": 32, "the rest": 4}, "shares_within_0.3_eV_of_the_conduction_band_bottom_percent": {"O 2p": 50, "Pd 4d": 42, "the rest": 9}, "shares_of_the_highest_filled_state_percent": {"O 2p": 65, "Pd 4d": 31, "the rest": 4}, "shares_of_the_lowest_empty_state_percent": {"O 2p": 46, "Pd 4d": 42, "the rest": 11}}, "ground_state": {"method": "r²SCAN", "program": "our DFT code", "energy_above_hull_meV_per_atom": 0, "magnetic_order": "none"}, "notes_on_the_results": {"notes": ["The highest energy at which K 3p holds most of the states is −11.86 eV, and the next band begins 5.50 eV above that."]}, "run_times": {"this_property": ["Our DFT code, r²SCAN single point with density of states (12 atoms, 5×5×5 k-mesh, 1,210-point k-mesh for the density of states): 12 s on 16 vCPUs (Intel Xeon)."]}}